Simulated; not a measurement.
{"formula": "Ba3InHf2O9", "space_group": "P-3m1", "property": "plasma frequency and Fermi velocity", "method": {"name": "r²SCAN", "program": "The DFT code and BoltzTraP2 26.3.1", "known_error": "In our tests on 28 metals, its plasma frequencies missed the measured ones by 13% in the median and were mostly too high, most of all in the magnets Fe and FeSn, at 1.7 and 2.6 times the measured."}, "notes": ["BoltzTraP2 interpolated the bands from 724 irreducible k-points. The sums over the Fermi surface are at 300 K, without spin–orbit coupling. The plasma frequency is Drude's, unscreened. All electrons are taken to have one mean free path λ, which isn't calculated. Correlations that make electrons heavier are left out.", "These are the figures of the magnetic order that is given, and can change much with that order.", "The remaining notes are on the crystal's structure and ground state.", "r²SCAN can give a metal moments that are too large, or that the real one lacks, and can choose the wrong order."], "caution": "The crystal's structure or ground state is in some doubt; see the notes after the results.", "values": {"plasma_frequency_eV": 1.45, "rms_fermi_velocity_1e5_m_per_s": 1.54, "resistivity_times_mean_free_path_1e-16_ohm_m2": 38.4, "lowest_plasma_frequency_eV": 1.33, "highest_plasma_frequency_eV": 1.5, "resistivity_times_mean_free_path_along_best_axis_1e-16_ohm_m2": 36.3, "resistivity_times_mean_free_path_along_worst_axis_1e-16_ohm_m2": 43.3, "spin_polarisation_of_current_percent": -100}, "structure": {"cell": {"a": 5.94, "c": 7.296}, "sites": [["Ba", "1a", 0, 0, 0], ["Ba", "2d", "1/3", "2/3", 0.3387], ["In", "1b", 0, 0, 0.5], ["Hf", "2d", "1/3", "2/3", 0.8348], ["O", "3e", 0.5, 0, 0], ["O", "6i", 0.1701, 0.8299, 0.6719]], "relaxed_in": "r²SCAN", "starting_structure": "a calculated one from the Alexandria database"}, "ground_state": {"method": "r²SCAN", "program": "dft", "energy_above_hull_meV_per_atom": 45, "magnetic_order": "ferromagnetic", "kind_of_order_is_decided_in_this_method": false}, "notes_on_the_results": {"notes": ["The plasma frequency is 1.50 eV in the ab plane and 1.33 along c, with a root mean square of 1.45.", "The resistivity times λ is 36.3 × 10⁻¹⁶ Ω m² in the ab plane and 43.3 along c, with a harmonic mean of 38.4.", "The mean plasma frequency is 0.07 eV for the majority spin and 1.44 eV for the minority spin, which add in squares. In these sums the two spins have 0.00 and 0.50 states per eV and atom. With one relaxation time, the current's spin polarisation is 100%, in favour of the minority spin.", "The remaining notes are on the crystal's structure and ground state.", "The magnetic order is undecided, since the lowest states are too close to rank with confidence.", "The ground state's Fermi level lies about 0.2 eV below a gap of about 5.0 eV, with 1 hole between them for every 15 atoms. The crystal's carriers and moments are those of holes in its anions' p bands. A functional without exact exchange spreads such holes too far, and so can a hybrid on the same symmetric structure. A real crystal would probably trap them, on single anions or in bonds between two, and not be a magnetic metal."]}, "run_times": {"this_property": ["r²SCAN single point with band energies, 8 runs (15 atoms, 525 k-points, spin-polarised): from 21 s (bands at 55 k-points) to 66 s (bands at 306 k-points) on 16 vCPUs (AMD EPYC), summing to 5.7 min.", "BoltzTraP2, band interpolation and Boltzmann transport, 4 runs (15 atoms, 16 bands): from 5 s (55 irreducible k-points) to 7 s (724 irreducible k-points) on 4 vCPUs (AMD EPYC), summing to 22 s.", "Together these used 92 vCPU-minutes."]}}